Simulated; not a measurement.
{"formula": "SrLaAgSeS2", "space_group": "Cmcm", "property": "lattice thermal conductivity", "of": {"temperature_K": 300}, "method": {"name": "harmonic phonons by finite displacements in r²SCAN+rVV10", "program": "Our DFT code for the forces and phonopy 4.13 for the interpolation, with our own scripts for the force constants and sums", "known_error": "In our tests of r²SCAN, 11 of 136 crystals with a measured structure had an imaginary mode, and in 7 crystals whose lowest mode was at 20i to 73i cm⁻¹, VASP's lay within 9 cm⁻¹ of it."}, "notes": ["Wavevectors q are in the reciprocal axes of the conventional cell. After ≡ comes the shortest equivalent one.", "The remaining notes are on the crystal's structure and ground state.", "r²SCAN+rVV10 puts Cu's and Ag's filled d levels too high, so such a compound's gap is typically 0.6 to 1.1 eV too narrow, and can close."], "values": {"conductivity_W_per_m_K": null}, "structure": {"cell": {"a": 4.162, "b": 13.539, "c": 11.029}, "sites": [["Ag", "4c", 0, 0.4778, 0.25], ["Sr", "4c", 0, 0.7649, 0.25], ["La", "4a", 0, 0, 0], ["Se", "4c", 0, 0.0979, 0.25], ["S", "8f", 0, 0.3621, 0.0721]], "relaxed_in": "r²SCAN+rVV10", "starting_structure": "a calculated one from the Open Quantum Materials Database"}, "ground_state": {"method": "r²SCAN+rVV10", "program": "our DFT code", "energy_above_hull_meV_per_atom": 67, "magnetic_order": "none"}, "notes_on_the_results": {"notes": ["No conductivity was calculated, since the Boltzmann equation needs every phonon to be real.", "There are imaginary modes at 1 of the 6 wavevectors that were calculated. The lowest calculated mode is 30i cm⁻¹ at the zone-boundary point q = (1, 0, 0) ≡ (0, 1, 0). It has 42% of its kinetic energy on Sr, 26% on La, 16% on S and 12% on Ag, and moves the atoms mostly along c. Sr moves furthest. So the crystal would distort at 0 K, unless zero-point motion prevents it. Heat can make such a structure stable, which harmonic phonons can't show."]}, "run_times": {"this_property": ["Our DFT code, r²SCAN+rVV10 single point (12 atoms, 96 k-points): 23 s on 4 vCPUs (AMD EPYC).", "Our DFT code, r²SCAN+rVV10 single point, 56 runs: from 14 s (12 atoms, 96 k-points) to 41 s (24 atoms, 48 k-points) on 16 vCPUs (AMD EPYC), summing to 26 min.", "Our DFT code, r²SCAN DFPT permittivity and Born charges with their ground state (12 atoms, 81 k-points, further k-points of its own for the field's response): 34 s on 16 vCPUs (AMD EPYC).", "phonopy, phonon spectrum and thermal properties from given force constants (12 atoms): 3 s on 4 vCPUs (AMD EPYC).", "phonopy, phonon density of states from given force constants (12 atoms): 2 s on 4 vCPUs (AMD EPYC).", "Together these used 7.0 vCPU-hours."]}}